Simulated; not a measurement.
{"film": "NiAl", "face": "NiAl(110)", "precursor": "Ni(CH2CHCH2)Cp", "co_reactants": ["Al(CH3CH(CH2)CH3)3"], "abbreviations": {"CH3CH(CH2)CH3": "isobutyl, C4H9", "CpH": "cyclopentadiene, C5H6", "Cp": "cyclopentadienyl, C5H5"}, "about": "A calculated cycle of thermal atomic layer deposition (ALD), in growth on one face of the film itself, so it says nothing of nucleation on another material. Its values are calculated, and use a measurement only where they say so. The precursor and the process may never have been tried, and volatility wasn't calculated. * marks an adsorbed species, (g) a gas and (s) a solid. Formulas show which atoms are joined, and no multiple bonds.", "caveat": "In rev-vdW-DF2's tests of this slab with Cl, CO and an adatom, a finer k-mesh than the energies' moved an energy of adsorption by up to 0.02 eV (1.2%), a wider cell (where the site was the same) by 0.01 eV (1.1%), and more held layers by 0.04 eV (2.9%), where the percentages are of those energies' mean size.", "series": ["Thermal ALD on NiAl(110) with Al(CH3CH(CH2)CH3)3, in which the metal's precursor changes", "Thermal ALD on NiAl(110) from Ni(CH2CHCH2)Cp, in which the co-reactant changes", "Thermal ALD from Ni(CH2CHCH2)Cp and Al(CH3CH(CH2)CH3)3, in which the film or its face changes"], "conditions": "Ni(CH2CHCH2)Cp at 10 Pa for 2 s, then Al(CH3CH(CH2)CH3)3 at 100 Pa for 10 s, each followed by 5 s in vacuum.", "method": {"slab": "The slab was cut from the crystal at rev-vdW-DF2's lattice (a = 2.881 Å), and is 6.2 Å thick, with its lowest 50% of atoms held and Al and Ni outermost. In rev-vdW-DF2 it had the lowest surface energy of 8 endings of 5 low-index faces that aren't polar, each in its smallest cell, at chemical potentials midway between those of the film's equilibria with its two neighbouring solids.", "dft": "Plane-wave PAW DFT in our DFT code. Each adsorbed fragment and each step was calculated alone on a slab about 11 to 14 Å wide. Learned potentials proposed poses and paths, and rev-vdW-DF2 gave the structures and the adsorbates' harmonic vibrations. r²SCAN+rVV10, optB88-vdW and RPBE are single points on those. optB88-vdW is close kin to rev-vdW-DF2, so their agreement shows little. RPBE has no dispersion, and can leave a molecule unbound on those structures, which acts as a false barrier to its landing, so its kinetics means little for bulky precursors.", "network": "The steps were listed by rule: the loss of each ligand, the scissions of small fragments, chosen transfers of H and of ligands, and the ways to volatile products. A step outside that list may be faster. A metal complex or silane that any of our cycles doses is taken only in the pose in which it lands, even where a step makes it on the face. Some have a form that is lower by 0.2 to about 2 eV, so such a step can be far too slow. A larger ligand breaks down only by the one or two routes that a rough search with the learned potential PET-MAD found easiest, and takes H in one order. That choice matters: for one Ru precursor, adding other cycles' carbon fragments cut the growth 7 to 600 times, and the precursor's own deposition thousands of times. The co-reactant by itself runs on all this cycle's steps, which depend on the precursor's ligands, so its own deposit, and whether growth counts as self-limited, can differ greatly between cycles on one face.", "rates": "Harmonic transition-state theory, on the adsorbates' own modes less a saddle's lowest, with those under 50 cm⁻¹ raised to that, and ideal gases with their full entropy. There's no tunnelling, and equivalent paths count once. Diffusion and a molecule's landing in its adsorbed state are assumed to have no barrier. An atom joins or leaves a solid, with no barrier, as a bare adatom. On a flat face a lone one usually lies well above the solid, so the last ligand may leave more easily at a real step or island. A metal atom can also do so with one of the face's O, as at a kink, and in a further run with one halogen. Either can give etching, which may or may not be real. Where DFT's layers of a compound film's own elements, or of Al or Zn, gather into islands, atoms also pass straight between those and the solids, which can speed etching as well as growth, though a step's values are a lone adatom's. Other atoms first have to leave theirs.", "simulation": "Our own mean-field rate equations, with 15 sites a nm² and nothing fitted to measurements, ran from the clean face for up to 100 cycles. Residues can go on building up for thousands, so even a growth that isn't marked as still changing may later fall, or stop. By-products never return, one with a metal, Si or B but no C or H leaves no faster than its vapour pressure in that functional allows (where it isn't also a reactant, and the calculated solids and 100 Pa of O2 can make it up; RPBE's is often many powers of ten above the others', and can give false etching), and the face keeps its structure. In a cycle, residues stay on top and block the face, and a solid that their chemical potentials favour is only noted. The precursor was also run by itself, on the steps that all its cycles on this face share, and once more with its metal's carbides, nitrides, oxides and phosphides free to grow and one atomic layer of the film within reach. Any carbon of its own can also become graphite, with no barrier, in a third such run, and in no other. In those three its own O, and its N except on a nitride, are crowded as its other fragments are. No other solid has a surface of its own, so the model can miss the growth of an oxide that ends a real window. The cycles ended sooner only where they repeated exactly, or were very slow to integrate. Any others are marked as still changing if their deposit varied by over 5% plus 0.005 atoms a nm² in the last 30, unless they swing. A swing's mean can depend on the time steps. The metal and each calculated compound of the film's two elements can grow, with no barrier to nucleation or to mixing, though a bare metal atom reaches a compound only through its pure solid, and one atomic layer of the earlier film can react in each cycle, or in the whole of a reactant's run by itself. Many windows rest on that depth. Bare foreign adatoms that are under 1e-20 a site name no solid, unless the face also holds islands of them, or bare carbon chains.", "crowding": "A fragment's binding weakens as in DFT's layers of it, or of one with the same two or more atoms other than H, and steeply beyond the densest, which a small cell can make too sharp for a large ligand. Any other, and NH3, is raised by the layer's spreading pressure times its van der Waals footprint, and if it's volatile by at most its binding. Any attraction in DFT's layers is left out, unless single atoms gather into islands. A gas with a calculated vapour pressure counts as volatile above 1e-4 Pa, a sharp switch that can itself start or stop the growth. Only this cycle's own layers lend their curves, so another cycle on this face may crowd the same fragment differently. A molecule that may lie on top of the layer takes almost no room, so one that evaporates slowly can pile up past a layer. A metal complex's saddle is raised as its reactants are, and any other by the mean of its two sides. There are no hydrogen bonds between unlike species, so NH3 and H2O are hindered too much. In 5678 of our rev-vdW-DF2 calculations of a fragment or a saddle in a layer of another, made after this rule was chosen, the mean rise was 0.52 eV, and 0.80 eV by this rule, whose mean error was 0.50 eV (77% of the rises' mean size). 40% of those layers were of O, CO, Cl or F, and 75% on pure metals. A full layer can jam, since a step's products need their whole size in it, which can give a false lack of growth. Growth can be very sensitive to those sizes: making one residue 7% smaller cut one cycle's a hundredfold, and giving fragments that differ only in H their own sizes, in place of one, moved some onsets by over 200 K, in several functionals alike. The model also assumes that H crowds only H, that bare metal atoms crowd only each other, that a co-reactant's own O, N, halogen, Si, B, Al or Zn species crowd only each other (but for O beside a halide or oxide precursor), and that all the rest crowd each other. In DFT's layers those groups do crowd each other. The assumption stands in for a real layer's defects and for reactions on top of it, so the groups' amounts can add up to more than a real face holds. One further run has a single group. Where a layer was calculated in two cells, and its lone fragment binds more strongly in the wider one than in the narrower, that gain is left out, as is any smaller repulsion."}, "checks_against_measurements": ["This model missed our pass mark against published processes (70% of each outcome right, and temperatures within 50 K, better than guessing their median and 75% in order). So did an earlier version, whose cases guided its changes. It ran at its own doses, on flat faces, and is fitted to no case, but wasn't built blind to any. Growth counted, self-limited or not, at any temperature that the paper tried, unless one foreign solid stayed favoured. The figures are rev-vdW-DF2's. Its new cases are too few for a pass. Of 6 processes that grew the metal, it grew it in 3, but all of those are just old cases with one more dose. In 6 that grew an oxide or a nitride, it grew no metal, but nothing else either. For 7 precursors, its temperatures of decomposition were a mean 219 K from the published ones (42% of the absolute temperature; +162 K with its sign), or 120 K (23%; +40 K) if their carbon can become graphite, against 85 K for guessing their median. Many of the published ones are only upper bounds, and one is disputed. On the old cases, which are no test of the changes, it grew the metal in 19 of the 24 that did (RPBE in 4, and rev-vdW-DF2 in 2 if every adsorbate crowds every other), and wrongly in 3 of the 11 that didn't. It was off by 78 K (16%; +58 K) in 18 lowest reported temperatures of growth, against 47 K for guessing, and by 267 K (50%; +255 K) in 8 of decomposition, or 126 K (24%; +37 K) with graphite, against 86 K. Temperatures outside 50 to 650 °C count as those ends, and without graphite 9 of the 15 precursors didn't decompose below 650 °C. Most of the processes that grew the metal burn the ligands of Ru, Rh or Ir, and none confirms the model's growth from a chloride, or of a silicide or an aluminide.", "Against the tabulated enthalpies of 26 whole reactions of 12 precursors (halides, carbonyls and RuO₄), for each molecule of precursor, the mean absolute error was 1.57 eV (47% of the mean size) in rev-vdW-DF2, 1.59 (47%) in r²SCAN+rVV10, 1.94 (57%) in optB88-vdW and 1.76 (52%) in RPBE. Every one was too far uphill in every method, so the methods' spread doesn't show this error. VASP repeated three of them in all but RPBE, and was a further 0.05 to 0.36 eV uphill (2% to 13% of the error). In rev-vdW-DF2, 93 differences between them of over 0.3 eV (5.1 on average) were 15% off, and 95% had the right sign. So rev-vdW-DF2 missed our pass mark (0.5 eV and 15%). For 3 that burn two precursors' ligands, the mean absolute error was 5.53 eV (8.9% of the mean size) in rev-vdW-DF2, 4.46 (7.1%) in r²SCAN+rVV10, 5.67 (9.1%) in optB88-vdW and 4.88 (7.8%) in RPBE. So rev-vdW-DF2 missed our pass mark (the same).", "Against 15 barriers of small molecules on Ru, Rh, Ir and NiAl, derived from measurements (three are those of functionals that match molecular beams, one of them RPBE), the mean absolute error was 0.41 eV (46% of the mean size) in rev-vdW-DF2, 0.50 (55%) in r²SCAN+rVV10, 0.35 (39%) in optB88-vdW and 0.16 (18%) in RPBE. On average rev-vdW-DF2 put the 7 from the gas 0.56 eV (77%) too low, the 5 splittings on the surface 0.29 eV (31%) too low and the 3 recombinations 0.28 eV (22%) too high. In rev-vdW-DF2, 29 differences between them of over 0.2 eV (0.87 on average) were 58% off, and 86% had the right sign. So rev-vdW-DF2 missed our pass mark (0.2 eV and 25%, with differences under 50% off and 85% right in sign). RPBE met it. Trends between faces are barely tested. No measured case had a halogen, a precursor or a large ligand, or was on Mo or a silicide.", "Against 9 binding energies of H, O and small molecules on Ru, Rh and Ir, derived from measurements, the mean absolute error was 0.33 eV (29% of the mean size) in rev-vdW-DF2, 0.49 (43%) in r²SCAN+rVV10, 0.33 (29%) in optB88-vdW and 0.29 (25%) in RPBE. In rev-vdW-DF2, all of them were too strong. RPBE's error is mostly that of NH₃ and two alkanes, which it binds too weakly or not at all. In rev-vdW-DF2, 7 differences between them of over 0.2 eV (0.61 on average) were 25% off, and 100% had the right sign. So rev-vdW-DF2 missed our pass mark (0.2 eV and 25%, with differences under 50% off and 85% right in sign). Trends between faces are barely tested. No measured case had a halogen, a precursor or a large ligand, or was on Mo or a compound."], "this_network": {"fragments": 77, "steps": {"with a saddle": 101, "with no saddle on their lowest proposed path": 3, "with an estimated top": 2}, "layers": 12}, "how_steps_are_given": "Each functional's list is the reaction energy and the barrier (electronic, in eV), and log10 of the rate constant per second at 200, 300 and 400 °C. All are for the bare face, and count from reactants that lie apart, so crowding changes them. A rate is the constant times each reactant's coverage, and a landing's is for one site at its dose's pressure. The bonds and the prefactor are rev-vdW-DF2's, and the prefactor goes with the electronic barrier at 300 °C. The lists of fastest steps rank only scissions, chosen transfers and desorption, and not additions or most other reverse steps, which may be faster.", "cycle": {"simulation": "rev-vdW-DF2's at 400 °C", "outcome": "the cycles deposit an excess of the co-reactant's metal, with solid C favoured; the co-reactant by itself, from the clean face, goes on depositing its own metal", "route": "A closed route for one unit of film, which doesn't run at any useful rate. It's pieced together from the commonest steps in any of that simulation's cycles, with a preference for taking up a co-reactant and for ordinary by-products. It builds more of a large ligand than it takes up, by running that ligand's breakdown backwards. That is unlikely to be real, as the listed steps can make few other large molecules.", "net": {"reaction": "13/5 Al(CH3CH(CH2)CH3)3(g) + Ni(CH2CHCH2)Cp(g) → NiAl(s) + 8/5 AlCp(g) + 39/5 CH3C(CH2)CH3(g) + 49/10 H2(g)", "electronic energy, and free energy at 200, 300 and 400 °C with each gas at 1 bar, in eV": {"rev-vdW-DF2": [5.03, -3.66, -5.19, -6.72], "r²SCAN+rVV10": [6.22, -2.47, -4.0, -5.53], "optB88-vdW": [5.22, -3.47, -5.0, -6.53], "RPBE": [3.23, -5.45, -6.98, -8.52]}, "agreement": "The functionals agree on the sign at 300 °C, where they differ by up to 2.98 eV, or 56% of its mean size.", "by_other_methods": {"about": "Enthalpy at 298 K, partly from measurement. The gases and the solid's free atoms are in each method, in Gaussians, with rev-vdW-DF2's vibrations. The atoms condense by their elements' measured enthalpies of sublimation (CRC Handbook, 2000), and a compound forms from its elements in rev-vdW-DF2. It has no spin–orbit coupling, whose lowering of a heavy atom would put deposition further downhill. No rate or simulation uses it. Against the tabulated enthalpies of 12 reductions of gaseous halides and oxides by H₂, the mean absolute error was 0.46 eV (20% of the mean size) in ωB97M-V, 0.55 (23%) in ωB97M(2) and 0.35 (15%) in CCSD(T). So ωB97M-V missed our pass mark (0.5 eV and 15%). On the 26 reactions by which the slabs' methods were checked, the mean absolute error was 0.72 eV (21% of the mean size) in ωB97M-V, 0.85 (25%) in ωB97M(2) and 0.32 (9.4%) in CCSD(T). On the 3 that burn ligands, the mean absolute error was 1.68 eV (2.7% of the mean size) in ωB97M-V, 1.68 (2.7%) in ωB97M(2) and 0.32 (2.1%) in CCSD(T) (on the 1 that gave a value). No scored case had Rh or Ir. The double hybrid ωB97M(2) can break down on Ni and Co complexes: it gives 4.0 eV for Ni(CO)4 → Ni + 4 CO, over twice CCSD(T)'s 1.9. No scored case had Co.", "enthalpy_at_25_°C_eV": {"CCSD(T)": 4.93, "ωB97M-V": 4.12, "ωB97M(2)": 6.05}}}, "doses": [{"dose": "Ni(CH2CHCH2)Cp", "sum": "Ni(CH2CHCH2)Cp(g) + Al* → NiAl(s) + CCHCHCHC* + 3/5 CCHCHCC* + 29/10 H2(g)", "steps": [{"step": "Ni(CH2CHCH2)Cp(g) → Ni(CH2CHCH2)(Cp)*", "rev-vdW-DF2": [-0.6, 0.0, 3.8, 3.8, 3.7], "r²SCAN+rVV10": [-0.67, 0.0, 3.8, 3.8, 3.7], "optB88-vdW": [-0.69, 0.0, 3.8, 3.8, 3.7], "RPBE": [0.18, 0.18, -2.3, -1.8, -1.3]}, {"step": "Ni(CH2CHCH2)(Cp)* → Ni(cyclo[CCHCHCHCH])(CH2CHCH2)* + H*", "rev-vdW-DF2": [-0.82, 0.79, 5.0, 6.2, 7.1], "r²SCAN+rVV10": [-1.05, 0.69, 6.1, 7.1, 7.9], "optB88-vdW": [-0.65, 0.89, 3.9, 5.3, 6.3], "RPBE": [0.15, 1.32, -0.6, 1.6, 3.1], "bonds_at_the_saddle": "C–H 1.47 Å", "log10_prefactor": 13.2}, {"step": "Ni(cyclo[CCHCHCHCH])(CH2CHCH2)* → Ni(CH2CHCH2)* + cyclo[CCHCHCHCH]*", "rev-vdW-DF2": [0.32, 0.72, 6.2, 7.5, 8.4], "r²SCAN+rVV10": [0.38, 0.81, 5.2, 6.7, 7.7], "optB88-vdW": [0.23, 0.62, 7.2, 8.3, 9.1], "RPBE": [0.2, 0.61, 7.3, 8.4, 9.2], "bonds_at_the_saddle": "Ni–C 2.43 Å", "log10_prefactor": 13.8}, {"step": "cyclo[CCHCHCHCH]* → cyclo[CCCHCHCH]* + H*", "rev-vdW-DF2": [0.14, 0.7, 6.8, 8.0, 8.8], "r²SCAN+rVV10": [0.0, 0.71, 6.7, 7.9, 8.7], "optB88-vdW": [0.15, 0.69, 6.9, 8.0, 8.8], "RPBE": [0.01, 0.66, 7.3, 8.3, 9.1], "bonds_at_the_saddle": "C–H 1.69 Å", "log10_prefactor": 14.1}, {"step": "cyclo[CCCHCHCH]* → CCHCHCHC*", "rev-vdW-DF2": [-0.09, 0.7, 6.0, 7.2, 8.1], "r²SCAN+rVV10": [-0.18, 0.76, 5.3, 6.7, 7.6], "optB88-vdW": [-0.06, 0.7, 6.0, 7.3, 8.1], "RPBE": [-0.02, 0.78, 5.2, 6.6, 7.5], "bonds_at_the_saddle": "C–C 2.06 Å", "log10_prefactor": 13.4}, {"step": "Ni(CH2CHCH2)* → Ni(CH2CHCH)* + H*", "rev-vdW-DF2": [0.55, 1.24, 0.4, 2.4, 3.9], "r²SCAN+rVV10": [0.41, 1.19, 1.0, 2.9, 4.3], "optB88-vdW": [0.65, 1.39, -1.2, 1.1, 2.7], "RPBE": [0.95, 1.52, -2.5, 0.0, 1.8], "bonds_at_the_saddle": "C–H 1.62 Å", "log10_prefactor": 13.3}, {"step": "Ni(CH2CHCH)* → Ni* + CH2CHCH*", "rev-vdW-DF2": [0.49, 0.89, 3.6, 5.3, 6.4], "r²SCAN+rVV10": [0.56, 1.04, 2.0, 3.9, 5.3], "optB88-vdW": [0.48, 0.83, 4.2, 5.7, 6.8], "RPBE": [0.56, 0.87, 3.8, 5.4, 6.5], "bonds_at_the_saddle": "Ni–C 2.42 Å", "log10_prefactor": 13.1}, {"step": "CH2CHCH* → CHCHCH* + H*", "rev-vdW-DF2": [0.04, 0.65, 7.4, 8.4, 9.1], "r²SCAN+rVV10": [-0.08, 0.66, 7.2, 8.3, 9.1], "optB88-vdW": [0.07, 0.68, 7.1, 8.2, 9.0], "RPBE": [0.17, 0.71, 6.7, 7.9, 8.7], "bonds_at_the_saddle": "C–H 1.83 Å", "log10_prefactor": 14.1}, {"step": "CHCHCH* → C2H2* + CH*", "rev-vdW-DF2": [0.06, 0.96, 3.2, 4.9, 6.1], "r²SCAN+rVV10": [0.0, 0.92, 3.6, 5.3, 6.4], "optB88-vdW": [0.09, 1.05, 2.2, 4.1, 5.4], "RPBE": [0.0, 0.91, 3.8, 5.4, 6.5], "bonds_at_the_saddle": "C–C 1.90 Å", "log10_prefactor": 13.4}, {"step": "C2H2* → CHC* + H*", "rev-vdW-DF2": [0.48, 1.43, -0.3, 2.1, 3.8], "r²SCAN+rVV10": [0.38, 1.49, -1.0, 1.5, 3.3], "optB88-vdW": [0.51, 1.46, -0.7, 1.8, 3.6], "RPBE": [0.63, 1.56, -1.7, 1.0, 2.9], "bonds_at_the_saddle": "C–H 1.53 Å", "log10_prefactor": 14.7}, {"step": "CHC* → C2* + H*", "times": "2/5", "rev-vdW-DF2": [0.31, 1.29, 0.7, 2.9, 4.4], "r²SCAN+rVV10": [0.23, 1.29, 0.6, 2.8, 4.4], "optB88-vdW": [0.3, 1.3, 0.5, 2.7, 4.3], "RPBE": [0.36, 1.33, 0.2, 2.5, 4.1], "bonds_at_the_saddle": "C–H 1.44 Å", "log10_prefactor": 14.2}, {"step": "CH* → C* + H*", "times": "2/5", "rev-vdW-DF2": [0.27, 1.14, 2.3, 4.2, 5.6], "r²SCAN+rVV10": [0.14, 1.1, 2.8, 4.7, 6.0], "optB88-vdW": [0.32, 1.2, 1.7, 3.8, 5.2], "RPBE": [0.41, 1.28, 0.9, 3.1, 4.6], "bonds_at_the_saddle": "C–H 1.72 Å", "log10_prefactor": 14.3}, {"step": "2 C* → C2*", "times": "1/5", "rev-vdW-DF2": [-0.28, 1.66, -4.2, -1.1, 1.0], "r²SCAN+rVV10": [-0.2, 1.82, -5.9, -2.5, -0.2], "optB88-vdW": [-0.33, 1.68, -4.5, -1.4, 0.8], "RPBE": [-0.38, 1.75, -5.2, -2.0, 0.3], "bonds_at_the_saddle": "C–C 2.00 Å", "log10_prefactor": 13.4}, {"step": "C2* + CH* → CHCC*", "times": "3/5", "rev-vdW-DF2": [-0.08, 1.25, -0.4, 1.9, 3.5], "r²SCAN+rVV10": [-0.04, 1.3, -1.0, 1.4, 3.1], "optB88-vdW": [-0.02, 1.33, -1.3, 1.1, 2.9], "RPBE": [-0.15, 1.19, 0.2, 2.4, 4.0], "bonds_at_the_saddle": "C–C 1.95 Å", "log10_prefactor": 12.8}, {"step": "CHCC* + CHC* → CCHCHCC*", "times": "3/5", "rev-vdW-DF2": [-0.85, 0.7, 5.5, 6.8, 7.7], "r²SCAN+rVV10": [-0.62, 0.79, 4.6, 6.1, 7.1], "optB88-vdW": [-0.88, 0.76, 4.8, 6.3, 7.2], "RPBE": [-1.15, 0.61, 6.4, 7.6, 8.4], "bonds_at_the_saddle": "C–C 2.14 Å", "log10_prefactor": 13.0}, {"step": "2 H* → H2*", "times": "29/10", "note": "Its top is the highest of several saddles.", "rev-vdW-DF2": [0.57, 0.78, 5.4, 6.9, 7.9], "r²SCAN+rVV10": [0.86, 0.87, 4.4, 6.1, 7.3], "optB88-vdW": [0.44, 0.78, 5.5, 7.0, 8.0], "RPBE": [0.36, 0.74, 5.8, 7.3, 8.3], "bonds_at_the_saddle": "H–H 1.26 Å", "log10_prefactor": 13.8}, {"step": "H2* → H2(g)", "times": "29/10", "rev-vdW-DF2": [0.04, 0.04, 11.8, 11.7, 11.6], "r²SCAN+rVV10": [0.04, 0.04, 11.8, 11.7, 11.6], "optB88-vdW": [0.05, 0.05, 11.6, 11.6, 11.5], "RPBE": [-0.01, 0.0, 12.3, 12.1, 11.9], "log10_prefactor": 12.0}, {"step": "Ni* → Ni(s)", "reaction_energy_eV": {"rev-vdW-DF2": -0.96, "r²SCAN+rVV10": -1.2, "optB88-vdW": -0.92, "RPBE": -0.87}}, {"step": "5/3 Ni(s) + Al* → 1/3 Ni5Al3(s)", "times": "3/5", "reaction_energy_eV": {"rev-vdW-DF2": -1.7, "r²SCAN+rVV10": -1.75, "optB88-vdW": -1.65, "RPBE": -1.79}}, {"step": "1/2 Ni5Al3(s) + Al* → 5/2 NiAl(s)", "times": "2/5", "reaction_energy_eV": {"rev-vdW-DF2": -1.19, "r²SCAN+rVV10": -1.42, "optB88-vdW": -1.12, "RPBE": -1.33}}]}, {"dose": "Al(CH3CH(CH2)CH3)3", "sum": "13/5 Al(CH3CH(CH2)CH3)3(g) + CCHCHCHC* + 3/5 CCHCHCC* → 8/5 AlCp(g) + Al* + 39/5 CH3C(CH2)CH3(g) + 2 H2(g)", "steps": [{"step": "Al(CH3CH(CH2)CH3)3(g) → Al(CH3CH(CH2)CH3)3*", "times": "13/5", "rev-vdW-DF2": [-1.25, 0.0, 4.8, 4.7, 4.7], "r²SCAN+rVV10": [-1.38, 0.0, 4.8, 4.7, 4.7], "optB88-vdW": [-1.36, 0.0, 4.8, 4.7, 4.7], "RPBE": [0.62, 0.62, -8.0, -6.7, -5.7]}, {"step": "Al(CH3CH(CH2)CH3)3* → Al(CH3CH(CH2)CH3)2* + CH3CH(CH2)CH3*", "times": "13/5", "rev-vdW-DF2": [-0.3, 0.08, 11.7, 11.8, 11.9], "r²SCAN+rVV10": [-0.39, 0.05, 12.0, 12.1, 12.1], "optB88-vdW": [-0.25, 0.13, 11.2, 11.4, 11.5], "RPBE": [-0.35, 0.24, 10.0, 10.4, 10.7], "bonds_at_the_saddle": "Al–C 2.82 Å", "log10_prefactor": 12.5}, {"step": "Al(CH3CH(CH2)CH3)2* → Al(CH3CH(CH2)CH3)* + CH3CH(CH2)CH3*", "times": "13/5", "rev-vdW-DF2": [0.37, 0.48, 6.7, 7.6, 8.2], "r²SCAN+rVV10": [0.24, 0.39, 7.7, 8.4, 8.9], "optB88-vdW": [0.46, 0.54, 6.1, 7.1, 7.8], "RPBE": [0.24, 0.57, 5.9, 6.9, 7.6], "bonds_at_the_saddle": "Al–C 3.13 Å", "log10_prefactor": 11.8}, {"step": "Al(CH3CH(CH2)CH3)* → Al* + CH3CH(CH2)CH3*", "rev-vdW-DF2": [1.25, 1.49, -3.2, -0.5, 1.3], "r²SCAN+rVV10": [1.39, 1.65, -4.9, -2.0, 0.1], "optB88-vdW": [1.27, 1.51, -3.4, -0.7, 1.2], "RPBE": [1.66, 1.9, -7.5, -4.1, -1.7], "bonds_at_the_saddle": "Al–C 3.27 Å", "log10_prefactor": 12.6}, {"step": "CH3CH(CH2)CH3* → CH3C(CH2)CH3* + H*", "times": "39/5", "rev-vdW-DF2": [-0.07, 0.66, 7.2, 8.3, 9.0], "r²SCAN+rVV10": [-0.09, 0.73, 6.5, 7.6, 8.5], "optB88-vdW": [-0.07, 0.66, 7.2, 8.2, 8.9], "RPBE": [-0.14, 0.74, 6.3, 7.5, 8.3], "bonds_at_the_saddle": "C–H 1.66 Å", "log10_prefactor": 14.0}, {"step": "CH3C(CH2)CH3* → CH3C(CH2)CH3(g)", "times": "39/5", "rev-vdW-DF2": [0.49, 0.49, 11.0, 11.7, 12.2], "r²SCAN+rVV10": [0.55, 0.55, 10.4, 11.2, 11.8], "optB88-vdW": [0.57, 0.57, 10.2, 11.1, 11.7], "RPBE": [-0.18, 0.0, 13.0, 13.1, 13.1], "log10_prefactor": 16.1}, {"step": "CCHCHCC* + H* → CCHCHCHC*", "times": "3/5", "rev-vdW-DF2": [-0.73, 1.3, -1.2, 1.2, 2.9], "r²SCAN+rVV10": [-0.68, 1.34, -1.6, 0.8, 2.6], "optB88-vdW": [-0.74, 1.4, -2.2, 0.4, 2.2], "RPBE": [-0.86, 1.45, -2.8, -0.1, 1.8], "bonds_at_the_saddle": "C–H 1.57 Å", "log10_prefactor": 12.7}, {"step": "CCHCHCHC* → cyclo[CCCHCHCH]*", "times": "8/5", "rev-vdW-DF2": [0.09, 0.79, 4.8, 6.2, 7.3], "r²SCAN+rVV10": [0.18, 0.94, 3.2, 4.9, 6.2], "optB88-vdW": [0.06, 0.76, 5.1, 6.5, 7.5], "RPBE": [0.02, 0.79, 4.7, 6.2, 7.2], "bonds_at_the_saddle": "C–C 2.06 Å", "log10_prefactor": 13.2}, {"step": "cyclo[CCCHCHCH]* + H* → cyclo[CCHCHCHCH]*", "times": "8/5", "rev-vdW-DF2": [-0.14, 0.56, 6.8, 7.9, 8.7], "r²SCAN+rVV10": [0.0, 0.71, 5.3, 6.6, 7.6], "optB88-vdW": [-0.15, 0.54, 7.1, 8.2, 8.9], "RPBE": [-0.01, 0.65, 6.0, 7.2, 8.1], "bonds_at_the_saddle": "C–H 1.69 Å", "log10_prefactor": 12.9}, {"step": "cyclo[CCHCHCHCH]* + H* → (Cp)*", "times": "8/5", "rev-vdW-DF2": [-0.32, 0.75, 6.2, 7.6, 8.6], "r²SCAN+rVV10": [-0.31, 0.82, 5.4, 7.0, 8.1], "optB88-vdW": [-0.28, 0.72, 6.5, 7.9, 8.8], "RPBE": [-0.35, 0.54, 8.4, 9.4, 10.1], "bonds_at_the_saddle": "C–H 1.81 Å", "log10_prefactor": 14.2}, {"step": "Al(CH3CH(CH2)CH3)* + (Cp)* → Al(CH3CH(CH2)CH3)(Cp)*", "times": "8/5", "rev-vdW-DF2": [0.13, 0.38, 8.5, 9.2, 9.7], "r²SCAN+rVV10": [0.37, 0.47, 7.6, 8.5, 9.1], "optB88-vdW": [-0.07, 0.35, 8.9, 9.5, 10.0], "RPBE": [-0.05, 0.4, 8.3, 9.1, 9.6], "bonds_at_the_saddle": "Al–C 3.02 Å", "log10_prefactor": 12.6}, {"step": "Al(CH3CH(CH2)CH3)(Cp)* → Al(Cp)* + CH3CH(CH2)CH3*", "times": "8/5", "rev-vdW-DF2": [-0.07, 0.36, 8.4, 9.1, 9.5], "r²SCAN+rVV10": [-0.28, 0.31, 9.0, 9.5, 9.9], "optB88-vdW": [0.03, 0.4, 8.0, 8.7, 9.2], "RPBE": [-0.21, 0.45, 7.4, 8.2, 8.8], "bonds_at_the_saddle": "Al–C 2.73 Å", "log10_prefactor": 12.2}, {"step": "Al(Cp)* → AlCp(g)", "times": "8/5", "rev-vdW-DF2": [2.35, 2.35, -7.9, -3.7, -0.9], "r²SCAN+rVV10": [2.86, 2.86, -13.4, -8.3, -4.7], "optB88-vdW": [2.29, 2.29, -7.3, -3.2, -0.4], "RPBE": [1.71, 1.71, -1.1, 1.9, 3.9], "log10_prefactor": 16.9}, {"step": "2 H* → H2*", "times": "2", "values": "as above"}, {"step": "H2* → H2(g)", "times": "2", "values": "as above"}]}]}, "competing_reactions": {"fastest_steps_of_each_reactant_and_ligand": {"Ni(CH2CHCH2)(Cp)*": [{"step": "Ni(CH2CHCH2)(Cp)* → Ni(CH2CHCH2)Cp(g)", "rev-vdW-DF2": [0.6, 0.6, 10.8, 11.7, 12.4], "r²SCAN+rVV10": [0.67, 0.67, 10.1, 11.2, 11.9], "optB88-vdW": [0.69, 0.69, 9.9, 10.9, 11.7], "RPBE": [-0.18, 0.0, 13.0, 13.1, 13.1], "log10_prefactor": 17.1}, {"step": "Ni(CH2CHCH2)(Cp)* → Ni(cyclo[CCHCHCHCH])(CH2CHCH2)* + H*", "values": "as above"}, {"step": "Ni(CH2CHCH2)(Cp)* → Ni(CH2CHCH)(Cp)* + H*", "rev-vdW-DF2": [-0.91, 0.97, 3.6, 5.1, 6.1], "r²SCAN+rVV10": [-1.22, 0.89, 4.4, 5.7, 6.7], "optB88-vdW": [-0.7, 1.06, 2.6, 4.2, 5.4], "RPBE": [-0.02, 1.39, -0.9, 1.3, 2.9], "bonds_at_the_saddle": "C–H 1.67 Å", "log10_prefactor": 13.6}], "Al(CH3CH(CH2)CH3)3*": [{"step": "Al(CH3CH(CH2)CH3)3* → Al(CH3CH(CH2)CH3)2* + CH3CH(CH2)CH3*", "values": "as above"}, {"step": "Al(CH3CH(CH2)CH3)3* → Al(CH3CH(CH2)CH3)3(g)", "rev-vdW-DF2": [1.25, 1.25, 5.8, 8.0, 9.6], "r²SCAN+rVV10": [1.38, 1.38, 4.4, 6.9, 8.6], "optB88-vdW": [1.36, 1.36, 4.6, 7.0, 8.7], "RPBE": [-0.62, 0.0, 13.0, 13.1, 13.1], "log10_prefactor": 19.0}], "CH2CHCH2*": [{"step": "CH2CHCH2* → CH2CHCH* + H*", "rev-vdW-DF2": [0.18, 0.87, 4.7, 6.0, 7.0], "r²SCAN+rVV10": [0.0, 0.78, 5.6, 6.8, 7.7], "optB88-vdW": [0.27, 0.97, 3.6, 5.2, 6.2], "RPBE": [0.43, 1.09, 2.3, 4.1, 5.3], "bonds_at_the_saddle": "C–H 1.79 Å", "log10_prefactor": 13.7}], "(Cp)*": [{"step": "(Cp)* → cyclo[CCHCHCHCH]* + H*", "rev-vdW-DF2": [0.32, 1.06, 4.3, 6.1, 7.4], "r²SCAN+rVV10": [0.31, 1.13, 3.6, 5.5, 6.9], "optB88-vdW": [0.28, 1.0, 5.0, 6.7, 7.9], "RPBE": [0.35, 0.89, 6.2, 7.7, 8.7], "bonds_at_the_saddle": "C–H 1.81 Å", "log10_prefactor": 15.5}], "CH3CH(CH2)CH3*": [{"step": "CH3CH(CH2)CH3* → CH3C(CH2)CH3* + H*", "values": "as above"}, {"step": "CH3CH(CH2)CH3* → CH3CH(CH)CH3* + H*", "rev-vdW-DF2": [0.29, 0.74, 6.2, 7.4, 8.2], "r²SCAN+rVV10": [0.16, 0.68, 6.9, 8.0, 8.7], "optB88-vdW": [0.38, 0.83, 5.2, 6.6, 7.5], "RPBE": [0.46, 0.9, 4.5, 6.0, 7.0], "bonds_at_the_saddle": "C–H 1.82 Å", "log10_prefactor": 13.9}]}, "the_precursor_alone": {"about": "One dose and purge of the precursor on the clean face at 400 °C, in rev-vdW-DF2's simulation.", "gases_given_off_less_taken_up_per_nm2": {"H2(g)": 1.9, "Ni(CH2CHCH2)Cp(g)": -0.48}, "left_on_each_nm2": {"C2*": 1.0, "CCHCHCHC*": 0.28, "C*": 0.24}, "one_of_its_routes": "3/2 NiAl(s) + Ni(CH2CHCH2)Cp(g) → 1/2 Ni5Al3(s) + CCHCHCHC* + 7/2 H2(g) + 3/2 C2*", "steps": [{"step": "Ni(CH2CHCH2)Cp(g) → Ni(CH2CHCH2)(Cp)*", "values": "as above"}, {"step": "Ni(CH2CHCH2)(Cp)* → Ni(cyclo[CCHCHCHCH])(CH2CHCH2)* + H*", "values": "as above"}, {"step": "Ni(cyclo[CCHCHCHCH])(CH2CHCH2)* → Ni(CH2CHCH2)* + cyclo[CCHCHCHCH]*", "values": "as above"}, {"step": "cyclo[CCHCHCHCH]* → cyclo[CCCHCHCH]* + H*", "values": "as above"}, {"step": "cyclo[CCCHCHCH]* → CCHCHCHC*", "values": "as above"}, {"step": "Ni(CH2CHCH2)* → Ni(CH2CHCH)* + H*", "values": "as above"}, {"step": "Ni(CH2CHCH)* → Ni* + CH2CHCH*", "values": "as above"}, {"step": "CH2CHCH* → CHCHCH* + H*", "values": "as above"}, {"step": "CHCHCH* → C2H2* + CH*", "values": "as above"}, {"step": "C2H2* → CHC* + H*", "values": "as above"}, {"step": "CHC* → C2* + H*", "values": "as above"}, {"step": "CH* → C* + H*", "values": "as above"}, {"step": "2 C* → C2*", "times": "1/2", "values": "as above"}, {"step": "2 H* → H2*", "times": "7/2", "values": "as above"}, {"step": "H2* → H2(g)", "times": "7/2", "values": "as above"}, {"step": "Ni* → Ni(s)", "values": "as above"}, {"step": "5/2 NiAl(s) → 1/2 Ni5Al3(s) + Al*", "times": "3/5", "reaction_energy_eV": {"rev-vdW-DF2": 1.19, "r²SCAN+rVV10": 1.42, "optB88-vdW": 1.12, "RPBE": 1.33}}, {"step": "2/3 Ni(s) + Al* → 1/3 Ni2Al3(s)", "times": "3/2", "reaction_energy_eV": {"rev-vdW-DF2": -1.22, "r²SCAN+rVV10": -1.33, "optB88-vdW": -1.2, "RPBE": -1.33}}, {"step": "5/9 Ni2Al3(s) → 2/9 Ni5Al3(s) + Al*", "times": "9/10", "reaction_energy_eV": {"rev-vdW-DF2": 0.91, "r²SCAN+rVV10": 1.05, "optB88-vdW": 0.9, "RPBE": 1.02}}]}, "by_thermodynamics": {"about": "Each reactant's most favourable overall reaction by itself or with the film, whatever its rate, among the calculated solids and this network's gases, by rev-vdW-DF2's free energy at 300 °C.", "Ni(CH2CHCH2)Cp": {"reaction": "3/2 NiAl(s) + Ni(CH2CHCH2)Cp(g) → 1/2 Ni5Al3(s) + 11/2 C(s) + 5/2 CH4(g)", "electronic energy, and free energy at 200, 300 and 400 °C with each gas at 1 bar, in eV": {"rev-vdW-DF2": [-4.69, -5.39, -5.53, -5.65], "r²SCAN+rVV10": [-4.73, -5.43, -5.56, -5.68], "optB88-vdW": [-4.82, -5.52, -5.65, -5.78], "RPBE": [-3.86, -4.56, -4.69, -4.82]}, "agreement": "The functionals agree on the sign at 300 °C, where they differ by up to 0.96 eV, or 18% of its mean size."}, "Al(CH3CH(CH2)CH3)3": {"reaction": "2 NiAl(s) + Al(CH3CH(CH2)CH3)3(g) → Ni2Al3(s) + 21/4 C(s) + 27/4 CH4(g)", "electronic energy, and free energy at 200, 300 and 400 °C with each gas at 1 bar, in eV": {"rev-vdW-DF2": [-3.13, -6.94, -7.64, -8.32], "r²SCAN+rVV10": [-3.15, -6.96, -7.66, -8.35], "optB88-vdW": [-3.13, -6.94, -7.64, -8.32], "RPBE": [-3.36, -7.17, -7.88, -8.56]}, "agreement": "The functionals agree on the sign at 300 °C, where they differ by up to 0.24 eV, or 3% of its mean size."}}, "decomposition_in_the_gas": {"method": "Single points in Gaussian bases in our DFT code, on PBE0-D3(BJ) structures, for the single steps that a search with the learned potential OrbMol-v2 found likeliest. Saddles have transition-state theory's rates, and bonds that break without one a ceiling, from rejoining at every collision. The rates are for 10 Pa of the vapour in 100 Pa of N2, and are forward ones alone, so less is lost where the products rejoin. Surfaces, chains and routes of several steps aren't counted, and can be far faster. Against 5 measured rates of silanes' and aluminium alkyls' eliminations at high pressure, the rates were off by a mean factor of 18.1 in ωB97M-V, 19.8 in PBE0-D3(BJ) and 86.0 in r²SCAN-D4. As free-energy barriers, in ωB97M-V, 8 differences between them of over 0.2 eV (0.68 on average) were 29% off, and 100% had the right sign. So ωB97M-V missed our pass mark (tenfold, with differences under 50% off and 85% right in sign). No transition metal's rate was checked, nor the slowing at low pressure. These rates aren't in the simulation.", "Ni(CH2CHCH2)Cp": {"fastest_at_400_°C": "Ni(CH2CHCH2)Cp → NiHCp + CH2CCH2", "doubts": ["Some of these results are doubtful; see the notes after them."], "log10 of a ceiling on the calculated channels' forward rate per second at 200, 300 and 400 °C": {"ωB97M-V": [-7.3, -2.6, 0.7], "PBE0-D3(BJ)": [-8.6, -3.6, -0.2], "r²SCAN-D4": [-12.4, -6.8, -2.9], "ωB97M(2)": [-23.1, -15.6, -10.4], "CCSD(T)": [-15.0, -8.9, -4.7]}, "notes_on_the_results": {"doubts": ["The fastest channel, Ni(CH2CHCH2)Cp → NiHCp + CH2CCH2, needs a change of spin, so its real rate may be lower by many powers of ten.", "ωB97M-V's energy of Ni(CH2CHCH2)Cp → NiHCp + CH2CCH2 is 70 kJ/mol below CCSD(T)'s 337 (both electronic), so the main value is unsure.", "The energy of Ni(CH2CHCH2)Cp → NiHCp + CH2CCH2 by ωB97M(2) lies 97 kJ/mol outside the other functionals' 267 to 313 (all electronic). Either side may be wrong."]}}, "Al(CH3CH(CH2)CH3)3": {"fastest_at_400_°C": "Al(CH3CH(CH2)CH3)3 → AlH(CH3CH(CH2)CH3)2 + CH3C(CH2)CH3", "doubts": ["Some of these results are doubtful; see the notes after them."], "log10 of the calculated channels' forward rate per second at 200, 300 and 400 °C": {"ωB97M-V": [1.4, 3.6, 5.1], "PBE0-D3(BJ)": [2.2, 4.3, 5.7], "r²SCAN-D4": [3.6, 5.4, 6.4], "ωB97M(2)": [1.1, 3.3, 4.9], "CCSD(T)": [1.1, 3.3, 4.9]}, "notes_on_the_results": {"doubts": ["This molecule is one of the check's. At 140 °C and high pressure, ωB97M-V's rate for single molecules is 280 times too fast."]}}}}, "simulated_growth": {"about": "Simulated every 25 °C. Growth is the metal's atoms a nm² in the last cycle, and counts from 0.15. It's unlimited, as in chemical vapour deposition, if it's over 30 or if a dose of the precursor by itself still deposits over a quarter as much after 200 to 1,900 s of it, on the shared steps, which lack any traps or routes that this cycle's add. That deposit may then still be changing, by tenfold or more. What one reactant deposits otherwise is named at about that share, and etching is a net loss of the metal. Such rates assume an endless supply of gas. Self-limited growth needn't be saturated, since the cycle may clear the residues that stop a reactant by itself. A window is where growth is self-limited, the metal's share of the deposit is within 9 at.% of the film's, the precursor doesn't go on depositing with its residues, and no foreign solid is named. One is named only if it's favoured at the end of every dose (in unlimited growth, of the precursor's), among the elements and the incomplete set of compounds, nearly all binary, that were calculated. The face also has to hold over one atom a nm² of each of its foreign elements, even if only in whole ligands, so a solid may be favoured within a window too. Of several, the one that gains most for each of its atoms is named, though another may be more stable. All four functionals put every checked deposition from a halide, a carbonyl or RuO4 too far uphill, by about half of its enthalpy's mean size, so a lack of growth, or etching, may be false even where they agree.", "doubt": "The precursor's carbon has no sink in the model's main runs, so any that stays shuts the face, and limits the growth by assumption. A lack of deposition by the precursor alone, or a window's upper end, is therefore no sign that it's stable. In the other limit, if its carbon can also become graphite with no barrier, which may be too easy, the precursor alone first goes on depositing at 400 °C in rev-vdW-DF2. Only bare C atoms and chains become graphite, so any other fragments can jam the face, and delay that by over 100 K.", "rev-vdW-DF2": {"outcomes": {"50 to 250 °C": "no growth of NiAl, with solid C favoured", "275 °C": "no growth of NiAl, with solid C favoured; the co-reactant by itself, from the clean face, goes on depositing its own metal", "300 to 450 °C": "the cycles deposit an excess of the co-reactant's metal, with solid C favoured; the co-reactant by itself, from the clean face, goes on depositing its own metal", "475 to 525 °C": "no growth of NiAl, with solid C favoured; the co-reactant by itself, from the clean face, goes on depositing its own metal", "550 to 650 °C": "the cycles deposit an excess of the co-reactant's metal, with solid C favoured; the co-reactant by itself, from the clean face, goes on depositing its own metal"}, "°C": [100, 150, 200, 250, 300, 350, 400], "Ni in a cycle": [0, 0.0059, 0, 0, 0, 0, 0], "Al in a cycle": [0, 0, 0.027, 0.061, 1.2, 6.5, 16], "Ni from the precursor alone, with no sink for its carbon": [0.0095, 0, 0, 0, 0, 0, 0], "Ni from the precursor alone, if its residues can form solids, and its carbon graphite, with no barrier": [0.0098, 0.0072, 0, 0, 0, 0.043, 0.43], "atoms from Al(CH3CH(CH2)CH3)3 alone, in one dose after a long exposure of the clean face": [0, 0, 0.021, 0.088, 1.2, 7.2, 20], "still_changing_in_the_last_cycle": "200, 275 and 475 to 600 °C", "C left in broken ligands by its first dose": [0.6, 1.1, 1.9, 2.5, 2.9, 3.4, 3.9], "at_275_°C_where_the_cycles_give_no_growth": {"left_on_each_nm2": {"Al*": 13, "CCHCHCC*": 3.9, "Al(CH3CH(CH2)CH3)*": 3.2, "CCHCHCHC*": 0.34}, "most_limiting_step": "Ni(CH2CHCH2)(Cp)* → Ni(cyclo[CCHCHCHCH])(CH2CHCH2)* + H*, in the dose and purge of Ni(CH2CHCH2)Cp. Its barrier on the bare face is 0.79 eV. Made ten times faster both ways, it raises the growth a few cycles later from 1.5e-05 to 3.1e-05, the most of 37 tried that pile up no residue. Over the last 20 of 200 more cycles the mean growth is 1.8e-05 with that haste, and 1.9e-06 without."}}, "r²SCAN+rVV10": {"outcomes": {"50 to 650 °C": "no growth of NiAl, with solid C favoured"}, "°C": [100, 150, 200, 250, 300, 350, 400], "Ni in a cycle": [0, 0, 0, 0, 0, 0, 0], "Al in a cycle": [0, 0, 0, 0, 0, 0, 0], "Ni from the precursor alone, with no sink for its carbon": [0.007, 0, 0, 0, 0, 0, 0], "Ni from the precursor alone, if its residues can form solids, and its carbon graphite, with no barrier": [0.007, 0, 0, 0, 0, 0.084, 0.72], "C left in broken ligands by its first dose": [5.6, 7.0, 6.4, 6.1, 6.3, 6.9, 8.0], "at_400_°C_where_the_cycles_give_no_growth": {"left_on_each_nm2": {"CCHCHCC*": 4.2, "Al(CH3CH(CH2)CH3)*": 3.2, "Al*": 2.8}, "most_limiting_step": "The face is still slowly filling with C, of which the doses remove less than they bring."}}, "optB88-vdW": {"outcomes": {"50 to 275 °C": "no growth of NiAl, with solid C favoured", "300 °C": "no growth of NiAl, with solid C favoured; the co-reactant by itself, from the clean face, goes on depositing its own metal", "325 to 650 °C": "the cycles deposit an excess of the co-reactant's metal, with solid C favoured; the co-reactant by itself, from the clean face, goes on depositing its own metal"}, "°C": [100, 150, 200, 250, 300, 350, 400], "Ni in a cycle": [0, 0.0057, 0, 0, 0, 0, 0], "Al in a cycle": [0, 0, 0.027, 0.42, 0.34, 2.4, 9.3], "Ni from the precursor alone, with no sink for its carbon": [0, 0.014, 0, 0, 0, 0, 0], "Ni from the precursor alone, if its residues can form solids, and its carbon graphite, with no barrier": [0, 0.015, 0.011, 0.0059, 0, 0.007, 0.068], "atoms from Al(CH3CH(CH2)CH3)3 alone, in one dose after a long exposure of the clean face": [0, 0, 0.017, 0.026, 0.34, 2.7, 11], "still_changing_in_the_last_cycle": "225 and 275 °C", "C left in broken ligands by its first dose": [0.43, 0.66, 1.2, 2.0, 2.6, 3.1, 3.4], "at_300_°C_where_the_cycles_give_no_growth": {"left_on_each_nm2": {"Al*": 13, "CCHCHCC*": 4.2, "Al(CH3CH(CH2)CH3)*": 3.2}, "most_limiting_step": "CCHCHCC* + H* → CCHCHCHC*, in the dose and purge of Al(CH3CH(CH2)CH3)3. Its barrier on the bare face is 1.40 eV. Made ten times faster both ways, it raises the growth a few cycles later from 6e-07 to 4.2e-06, the most of 39 tried that pile up no residue. Over the last 20 of 200 more cycles the mean growth is 5.3e-06 with that haste, and 6e-07 without."}}, "RPBE": {"outcomes": {"50 to 650 °C": "no growth of NiAl"}, "°C": [100, 150, 200, 250, 300, 350, 400], "Ni in a cycle": [0, 0, 0, 0, 0, 0, 0], "Al in a cycle": [0, 0, 0, 0, 0, 0, 0], "Ni from the precursor alone, with no sink for its carbon": [0, 0, 0, 0, 0, 0, 0], "Ni from the precursor alone, if its residues can form solids, and its carbon graphite, with no barrier": [0, 0, 0, 0, 0, 0, 0], "C left in broken ligands by its first dose": [0, 0, 0, 0, 0, 0, 0], "at_400_°C_where_the_cycles_give_no_growth": {"left_on_each_nm2": {}, "most_limiting_step": "Al(CH3CH(CH2)CH3)3* → Al(CH3CH(CH2)CH3)2* + CH3CH(CH2)CH3*, in the dose and purge of Al(CH3CH(CH2)CH3)3. Its barrier on the bare face is 0.24 eV. Made ten times faster both ways, it raises the growth a few cycles later from 8.1e-08 to 5.5e-07, the most of 19 tried that pile up no residue. Over the last 20 of 200 more cycles the mean growth is 7.5e-07 with that haste, and 8e-08 without."}}, "rev-vdW-DF2, if every adsorbate crowds every other": {"50 to 650 °C": "no growth of NiAl, with solid C favoured"}}, "one_simulated_cycle": {"about": "Cycle 24 of rev-vdW-DF2's simulation at 400 °C, on each nm². Only the largest amounts are given.", "doses": [{"dose": "Ni(CH2CHCH2)Cp", "gases_given_off_less_taken_up": {"H2(g)": 0.082, "CH3C(CH2)CH3(g)": 0.01}, "left_after_its_purge": {"Al*": 13, "CCHCHCC*": 3.8, "Al(CH3CH(CH2)CH3)*": 3.2, "CCHCHCHC*": 0.34}, "change_in_solids": {}}, {"dose": "Al(CH3CH(CH2)CH3)3", "gases_given_off_less_taken_up": {"CH3C(CH2)CH3(g)": 49, "H2(g)": 27, "Al(CH3CH(CH2)CH3)3(g)": -17, "AlCp(g)": 0.54, "C2H2(g)": 0.49, "CH3CCH(g)": 0.19}, "left_after_its_purge": {"Al*": 13, "CCHCHCC*": 3.7, "Al(CH3CH(CH2)CH3)*": 3.2, "CCHCHCHC*": 0.48, "cyclo[CCCHCHCH]*": 0.066}, "change_in_solids": {"Al(s)": 16}}]}, "simulated_window_up_to_400_°C": {"rev-vdW-DF2": "none", "r²SCAN+rVV10": "none", "optB88-vdW": "none", "RPBE": "none", "agreement": "No functional has one.", "rev-vdW-DF2, if every adsorbate crowds every other": "none"}}